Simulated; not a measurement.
{"subject": "Diffusion of O as an interstitial along the coincidence interface of B20 CoSi(001) with Ta-terminated WC-type TaN(0001)", "series": ["Interstitials diffusing along the coincidence interface of B20 CoSi(001) with Ta-terminated WC-type TaN(0001), in which the moving element changes", "Diffusion of O as an interstitial along interfaces of CoSi (B20), in which the liner or cap changes"], "method": "Plane-wave PAW r²SCAN, at a cutoff of 540 eV, with no spin–orbit coupling, zero-point energy, tunnelling or entropy. The periodic cell has 307 sites and one defect, 8.8 Å from its images. Its size is fixed, as are the atoms at its second interface, 11.5 Å away through the CoSi and 11.0 Å on the other side. The perfect crystal's cell has 128 sites, and meshes that are about as dense. A learned potential proposed the defect's forms and the hops between them, some of several atoms at once, from 4.5 Å into the CoSi, where heights are negative, to 1.0 Å beyond the interface. The guest wasn't tried on the sites of the TaN or inside that, where it may lie lower. An optimiser of ours then relaxed on r²SCAN's forces the forms that might be lowest, and the forms and saddles of the lowest routes, aiming at 0.03 eV/Å, on 3 k-points and with a Gaussian smearing of 0.25 eV. Those runs had no spin. Hops in which atoms pass from site to site in a ring round the cell, or that take an antisite about half its width from the rest of the defect, were left out. Each relaxed hop was traced from end to end, in steps that move no atom by more than about 1 Å, so a short one may have no points but its ends and its top. No frequencies were calculated. Each energy is a single point on 18 k-points, with a search for lower electronic states, extrapolated from a smearing of 0.15 eV. There the program solves a few k-points and interpolates to the rest, and the search's trials take a coarser mesh. The other methods are such single points on r²SCAN's deciding structures, on 18 k-points, scaled to their own volume of CoSi: PBEsol (510 eV, lengths × 1.0007) and RPBE (510 eV, lengths × 1.0174). Lengths, charges and moments are r²SCAN's. A route is a chain of hops that carries O on without end, at least partly along the named direction, and its migration barrier is its highest point over that defect's lowest form. Each migration barrier counts from the lowest state in its own cell, so where the interface binds the mover it can have a higher one than the crystal and still carry more.", "known_errors": "In random cases without a gap, a second search, twice as hard and on another potential, changed the easiest direction's value by 0.03 eV on average (2% of the mean value), and by over 0.1 eV in 4 of 32, and the other direction's by 0.02 eV on average (1% of the mean value), and by over 0.1 eV in 3 of 32. In tests, mostly of metals' grain boundaries, a new search in a cell of about twice the area changed the easiest direction's value by 0.15 eV on average (8% of the mean value), and by over 0.1 eV in 7 of 12, and the other direction's by 0.13 eV on average (6% of the mean value), and by over 0.1 eV in 3 of 11. One ordered boundary or interface at 0 K isn't a real one, which is more disordered and has many routes.", "lab_check": "This sort missed its lab check, of activation energies along wires' interfaces. Differences between liners or caps were off by 0.39 eV, or 128% of their measured size. Real liners and caps are often amorphous, and ours are crystals.", "clean_interface": {"method": "r²SCAN", "surface_cells_of_wire_and_partner": [8, 21], "angle_between_their_shortest_lattice_vectors_deg": 0.0, "wire_strain_percent": 0, "partner_principal_strains_percent": [-0.5, -1.5], "wire_thickness_A": 11.5, "partner_thickness_A": 10.9, "wire_atoms_in_a_full_layer": 32, "wire_atoms_added_at_the_interface": 0, "wires_outer_layers": [{"atoms": 32, "spacing_from_the_partners_first_layer_A": 2.45}], "pairs_across_the_interface": {"Co-N": {"shortest_A": 3.55}, "Co-Ta": {"shortest_A": 2.39, "within_3.55_A": {"pairs_per_nm2": 27.3, "mean_A": 2.94}}, "Si-N": {"shortest_A": 3.57}, "Si-Ta": {"shortest_A": 2.43, "within_3.37_A": {"pairs_per_nm2": 27.3, "mean_A": 2.88}}}, "work_of_separation_J_m2": 4.14, "work_of_parting_one_layer_within_the_wire_J_m2": 3.03, "doubts": ["Some of these results are doubtful; see the notes after them."], "found_by": "learned potentials' searches over translations and the number of the wire's formula units, with the lowest forms relaxed in r²SCAN. The orientation and termination were chosen, and the interface was kept sharp.", "notes_on_the_results": {"doubts": ["It has an electronic state 0.25 eV a cell below the one in which it was relaxed."]}}, "doubts": ["Some of these results are doubtful; see the notes after them."], "in_the_perfect_crystal": [{"defect": "O as an interstitial", "searched": {"PET-MAD": {"starts": 31, "forms": 3, "paths": 49}, "r²SCAN": {"forms": 2, "paths": 6, "further_tops_looked_at": 8}}, "forms": [{"form": "A", "O": {"neighbours_A": {"Si": [1.7, 1.72], "Co": [1.83, 1.87]}, "next_atom_beyond_those_A": 2.6, "Voronoi_volume_A3": 7.9, "Bader_charge_e": -1.62, "moment_muB": 0.04}, "over_the_lowest_form_eV": {"r²SCAN": 0.0}}], "main_hops": [{"hop": 1, "between_forms": ["A", "A"], "atoms_that_move_A": [["O", 2.36]], "O_at_the_top": {"neighbours_A": {"Si": [1.65, 1.78], "Co": [1.82]}, "next_atom_beyond_those_A": 2.18, "Voronoi_volume_A3": 7.9, "Bader_charge_e": -1.61, "moment_muB": 0.04}, "top_over_its_two_ends_eV": {"r²SCAN": [1.1, 1.1]}, "top_over_the_lowest_form_eV": {"r²SCAN": 1.1}}, {"hop": 2, "between_forms": ["A", "A"], "atoms_that_move_A": [["O", 1.87]], "O_at_the_top": {"neighbours_A": {"Si": [1.65, 1.97, 2.22], "Co": [1.78, 1.89]}, "next_atom_beyond_those_A": 2.78, "Voronoi_volume_A3": 8.1, "Bader_charge_e": -1.6, "moment_muB": 0.04}, "top_over_its_two_ends_eV": {"r²SCAN": [1.12, 1.12]}, "top_over_the_lowest_form_eV": {"r²SCAN": 1.12}}], "lowest_route_in_any_direction": {"hops_in_a_repeat": 8, "repeat_A": 4.38, "highest_hop": 2, "migration_barrier_eV": {"r²SCAN": 1.12, "PBEsol": 0.97, "RPBE": 0.93}}}], "at_the_interface": [{"defect": "O as an interstitial", "searched": {"PET-MAD": {"starts": 224, "forms": 69, "paths": 535}, "r²SCAN": {"forms": 31, "paths": 33, "further_tops_looked_at": 18}}, "forms": [{"form": "A", "O": {"height_A": -0.03, "neighbours_A": {"Si": [1.78], "Ta": [2.05, 2.05, 2.09], "Co": [2.21]}, "next_atom_beyond_those_A": 2.61, "Voronoi_volume_A3": 9.9, "Bader_charge_e": -1.49, "moment_muB": 0.03}, "over_the_lowest_form_eV": {"r²SCAN": 0.0}}, {"form": "B", "O": {"height_A": 0.29, "neighbours_A": {"Co": [1.87], "Ta": [1.97, 1.99, 2.0]}, "next_atom_beyond_those_A": 2.74, "Voronoi_volume_A3": 10.4, "Bader_charge_e": -1.29, "moment_muB": -0.0}, "over_the_lowest_form_eV": {"r²SCAN": 0.13}}, {"form": "C", "O": {"height_A": -0.02, "neighbours_A": {"Si": [1.8], "Ta": [2.02, 2.07, 2.14], "Co": [2.13]}, "next_atom_beyond_those_A": 2.65, "Voronoi_volume_A3": 9.8, "Bader_charge_e": -1.49, "moment_muB": -0.02}, "over_the_lowest_form_eV": {"r²SCAN": 0.42}}, {"form": "D", "O": {"height_A": 0.02, "neighbours_A": {"Co": [1.92], "Ta": [2.0, 2.03, 2.05]}, "next_atom_beyond_those_A": 2.33, "Voronoi_volume_A3": 9.9, "Bader_charge_e": -1.26, "moment_muB": -0.01}, "over_the_lowest_form_eV": {"r²SCAN": 0.49}}, {"form": "E", "O": {"height_A": -0.02, "neighbours_A": {"Si": [1.77], "Co": [1.92], "Ta": [2.04, 2.07, 2.1]}, "next_atom_beyond_those_A": 2.58, "Voronoi_volume_A3": 9.5, "Bader_charge_e": -1.5, "moment_muB": -0.0}, "over_the_lowest_form_eV": {"r²SCAN": 0.49}}, {"form": "F", "O": {"height_A": 0.32, "neighbours_A": {"Co": [1.93], "Ta": [1.96, 1.98, 2.02]}, "next_atom_beyond_those_A": 2.67, "Voronoi_volume_A3": 10.3, "Bader_charge_e": -1.3, "moment_muB": 0.02}, "over_the_lowest_form_eV": {"r²SCAN": 0.74}}, {"form": "G", "O": {"height_A": 0.59, "neighbours_A": {"Ta": [1.9, 1.92, 1.95]}, "next_atom_beyond_those_A": 2.58, "Voronoi_volume_A3": 10.6, "Bader_charge_e": -1.28, "moment_muB": -0.01}, "over_the_lowest_form_eV": {"r²SCAN": 0.76}}, {"form": "H", "O": {"height_A": 0.14, "neighbours_A": {"Co": [1.81], "Ta": [1.96, 1.98, 2.02]}, "next_atom_beyond_those_A": 2.49, "Voronoi_volume_A3": 9.8, "Bader_charge_e": -1.28, "moment_muB": -0.0}, "over_the_lowest_form_eV": {"r²SCAN": 0.94}}, {"form": "I", "O": {"height_A": 0.32, "neighbours_A": {"Si": [1.9], "Ta": [1.99, 2.02, 2.02]}, "next_atom_beyond_those_A": 2.65, "Voronoi_volume_A3": 10.2, "Bader_charge_e": -1.46, "moment_muB": 0.0}, "over_the_lowest_form_eV": {"r²SCAN": 0.94}}, {"form": "J", "O": {"height_A": 0.11, "neighbours_A": {"Si": [1.82], "Co": [1.96], "Ta": [2.04, 2.06, 2.08]}, "next_atom_beyond_those_A": 2.84, "Voronoi_volume_A3": 9.5, "Bader_charge_e": -1.53, "moment_muB": 0.0}, "over_the_lowest_form_eV": {"r²SCAN": 1.0}}, {"form": "K", "O": {"height_A": -0.01, "neighbours_A": {"Si": [1.75], "Co": [1.93], "Ta": [2.03, 2.04, 2.08]}, "next_atom_beyond_those_A": 2.53, "Voronoi_volume_A3": 9.1, "Bader_charge_e": -1.51, "moment_muB": -0.0}, "over_the_lowest_form_eV": {"r²SCAN": 1.1}}, {"form": "L", "O": {"height_A": -0.98, "neighbours_A": {"Si": [1.73, 1.77], "Co": [1.86], "Ta": [2.14]}, "next_atom_beyond_those_A": 2.71, "Voronoi_volume_A3": 9.6, "Bader_charge_e": -1.64, "moment_muB": -0.01}, "over_the_lowest_form_eV": {"r²SCAN": 1.91}}, {"form": "M", "O": {"height_A": -0.75, "neighbours_A": {"Si": [1.71, 1.81], "Co": [1.86], "Ta": [2.06]}, "next_atom_beyond_those_A": 2.73, "Voronoi_volume_A3": 9.4, "Bader_charge_e": -1.63, "moment_muB": -0.01}, "over_the_lowest_form_eV": {"r²SCAN": 2.14}}], "main_hops": [{"hop": 1, "between_forms": ["F", "D"], "atoms_that_move_A": [["O", 1.88]], "O_at_the_top": {"height_A": -0.04, "neighbours_A": {"Ta": [1.9, 2.0], "Co": [1.96]}, "next_atom_beyond_those_A": 2.46, "Voronoi_volume_A3": 10.4, "Bader_charge_e": -1.23, "moment_muB": 0.03}, "top_over_its_two_ends_eV": {"r²SCAN": [1.32, 1.57]}, "top_over_the_lowest_form_eV": {"r²SCAN": 2.06}}, {"hop": 2, "between_forms": ["G", "E"], "atoms_that_move_A": [["O", 1.86]], "O_at_the_top": {"height_A": -0.05, "neighbours_A": {"Si": [1.89], "Co": [1.98], "Ta": [2.0, 2.03]}, "next_atom_beyond_those_A": 2.43, "Voronoi_volume_A3": 9.9, "Bader_charge_e": -1.45, "moment_muB": 0.02}, "top_over_its_two_ends_eV": {"r²SCAN": [1.42, 1.68]}, "top_over_the_lowest_form_eV": {"r²SCAN": 2.17}}, {"hop": 3, "between_forms": ["L", "M"], "atoms_that_move_A": [["Si", 0.98], ["O", 0.96]], "O_at_the_top": {"height_A": -0.92, "neighbours_A": {"Si": [1.71, 1.74], "Ta": [2.07], "Co": [2.09, 2.2]}, "next_atom_beyond_those_A": 2.86, "Voronoi_volume_A3": 9.2, "Bader_charge_e": -1.68, "moment_muB": 0.02}, "top_over_its_two_ends_eV": {"r²SCAN": [0.3, 0.07]}, "top_over_the_lowest_form_eV": {"r²SCAN": 2.21}}, {"hop": 4, "between_forms": ["J", "K"], "atoms_that_move_A": [["O", 1.68]], "O_at_the_top": {"height_A": 0.24, "neighbours_A": {"Si": [1.7], "Ta": [1.9, 1.97]}, "next_atom_beyond_those_A": 2.47, "Voronoi_volume_A3": 9.9, "Bader_charge_e": -1.5, "moment_muB": -0.0}, "top_over_its_two_ends_eV": {"r²SCAN": [1.26, 1.16]}, "top_over_the_lowest_form_eV": {"r²SCAN": 2.26}}, {"hop": 5, "between_forms": ["B", "K"], "atoms_that_move_A": [["O", 1.72]], "O_at_the_top": {"height_A": 0.14, "neighbours_A": {"Co": [1.82], "Ta": [1.93, 1.94], "Si": [2.15]}, "next_atom_beyond_those_A": 2.51, "Voronoi_volume_A3": 10.0, "Bader_charge_e": -1.31, "moment_muB": -0.0}, "top_over_its_two_ends_eV": {"r²SCAN": [2.17, 1.21]}, "top_over_the_lowest_form_eV": {"r²SCAN": 2.3}}, {"hop": 6, "between_forms": ["H", "G"], "atoms_that_move_A": [["O", 1.77]], "O_at_the_top": {"height_A": 0.02, "neighbours_A": {"Ta": [1.95, 2.01], "Co": [2.04, 2.08]}, "next_atom_beyond_those_A": 2.48, "Voronoi_volume_A3": 10.3, "Bader_charge_e": -1.26, "moment_muB": 0.02}, "top_over_its_two_ends_eV": {"r²SCAN": [1.41, 1.59]}, "top_over_the_lowest_form_eV": {"r²SCAN": 2.35}}, {"hop": 7, "between_forms": ["C", "I"], "atoms_that_move_A": [["O", 1.85]], "O_at_the_top": {"height_A": 0.16, "neighbours_A": {"Ta": [1.92, 1.96]}, "next_atom_beyond_those_A": 2.31, "Voronoi_volume_A3": 10.4, "Bader_charge_e": -1.3, "moment_muB": -0.0}, "top_over_its_two_ends_eV": {"r²SCAN": [1.96, 1.44]}, "top_over_the_lowest_form_eV": {"r²SCAN": 2.38}}, {"hop": 8, "between_forms": ["C", "L"], "atoms_that_move_A": [["O", 1.57]], "O_at_the_top": {"height_A": -0.76, "neighbours_A": {"Si": [1.7, 2.04], "Co": [1.83], "Ta": [2.05]}, "next_atom_beyond_those_A": 2.84, "Voronoi_volume_A3": 9.9, "Bader_charge_e": -1.56, "moment_muB": -0.02}, "top_over_its_two_ends_eV": {"r²SCAN": [2.02, 0.53]}, "top_over_the_lowest_form_eV": {"r²SCAN": 2.44}}], "lowest_route_along_[100]": {"hops_in_a_repeat": 13, "repeat_A": {"[100]": 8.76, "[010]": 0.0}, "highest_hop": 5, "migration_barrier_eV": {"r²SCAN": 2.3, "PBEsol": 2.22, "RPBE": 2.05}}, "lowest_route_along_[010]": {"hops_in_a_repeat": 17, "repeat_A": {"[100]": 4.38, "[010]": 17.53}, "highest_hop": 8, "migration_barrier_eV": {"r²SCAN": 2.44, "PBEsol": 2.4, "RPBE": 2.21}}}], "result": {"in the perfect crystal": {"migration_barrier_eV": {"r²SCAN": 1.12, "PBEsol": 0.97, "RPBE": 0.93}}, "along [100]": {"migration_barrier_eV": {"r²SCAN": 2.3, "PBEsol": 2.22, "RPBE": 2.05}}, "along [010]": {"migration_barrier_eV": {"r²SCAN": 2.44, "PBEsol": 2.4, "RPBE": 2.21}}, "segregation_energy_eV_negative_if_bound": {"r²SCAN": -3.65, "PBEsol": -3.76, "RPBE": -3.49}, "easiest_top_over_the_lowest_state_in_the_perfect_crystal_eV": {"r²SCAN": -1.34, "PBEsol": -1.54, "RPBE": -1.44}, "easiest_direction_less_the_perfect_crystal_eV": {"r²SCAN": 1.19, "PBEsol": 1.26, "RPBE": 1.13}, "agreement": "The methods agree on the sign. In r²SCAN, PBEsol and RPBE the migration barrier is higher along the interface. They span 0.13 eV, or 10% of the largest.", "with_the_segregation_energy_counted": {"about": "That difference plus the segregation energy is the change in the activation energy of the flux that this defect carries, while it's dilute and in equilibrium with the perfect crystal. A strongly bound one soon fills its sites, and then gains less. Another defect may carry more.", "easiest_direction_less_the_perfect_crystal_eV": {"r²SCAN": -2.46, "PBEsol": -2.5, "RPBE": -2.37}, "agreement": "The methods agree on the sign. In r²SCAN, PBEsol and RPBE that flux has a lower activation energy along the interface. They span 0.13 eV, or 5% of the largest."}, "log10_rates": {"about": "The common logarithm of (kT/h) exp(−E/kT), per second, with that migration barrier as E. The prefactor is assumed, and entropies and correlation are left out, so it may be off by a few powers of ten. It's for a defect that is already there.", "at_100_C": {"easiest direction": {"r²SCAN": -18.2, "PBEsol": -17.1, "RPBE": -14.8, "spread": 3.4}, "perfect crystal": {"r²SCAN": -2.2, "PBEsol": -0.2, "RPBE": 0.3, "spread": 2.5}}, "at_400_C": {"easiest direction": {"r²SCAN": -4.1, "PBEsol": -3.5, "RPBE": -2.2, "spread": 1.9}, "perfect crystal": {"r²SCAN": 4.8, "PBEsol": 5.9, "RPBE": 6.2, "spread": 1.4}}}}, "structures": {"of": "O as an interstitial, at the interface, relaxed in r²SCAN", "cell_A": [[8.7644, 0.0, 0.0], [-4.3822, 17.5288, 0.0], [-0.3116, -1.0505, 22.454]], "interface_at_z_A": 11.23, "symbols": "Co Co Co Co Co Co Co Co Si Si Si Si Si Si Si Si Si Si Si Si Si Si Si Si Co Co Co Co Co Co Co Co N N N N N N N N N N N N N N N N N N N N N Ta Ta Ta Ta Ta Ta Ta Ta Ta Ta Ta Ta Ta Ta Ta Ta Ta Ta Ta Ta Ta Co Co Co Co Co Co Co Co Si Si Si Si Si Si Si Si Si Si Si Si Si Si Si Si Co Co Co Co Co Co Co Co Co Co Co Co Co Co Co Co Si Si Si Si Si Si Si Si Si Si Si Si Si Si Si Si Co Co Co Co Co Co Co Co Co Co Co Co Co Co Co Co Si Si Si Si Si Si Si Si Si Si Si Si Si Si Si Si Co Co Co Co Co Co Co Co Co Co Co Co Co Co Co Co Si Si Si Si Si Si Si Si Si Si Si Si Si Si Si Si Co Co Co Co Co Co Co Co Ta Ta Ta Ta Ta Ta Ta Ta Ta Ta Ta Ta Ta Ta Ta Ta Ta Ta Ta Ta Ta N N N N N N N N N N N N N N N N N N N N N Ta Ta Ta Ta Ta Ta Ta Ta Ta Ta Ta Ta Ta Ta Ta Ta Ta Ta Ta Ta Ta N N N N N N N N N N N N N N N N N N N N N Ta Ta Ta Ta Ta Ta Ta Ta Ta Ta Ta Ta Ta Ta Ta Ta Ta Ta Ta Ta Ta O", "lowest_form_A": [[4.02, 17.26, 0.72], [-0.5, 4.12, 0.51], [-0.56, 8.76, 0.53], [-0.61, 13.18, 0.73], [-0.59, 17.11, 0.74], [3.88, 3.99, 0.5], [3.95, 8.68, 0.55], [4.06, 13.08, 0.76], [3.08, 15.16, 0.82], [7.47, 1.86, 0.63], [-1.34, 6.48, 0.58], [-1.47, 11.01, 0.71], [-1.64, 15.14, 0.92], [2.98, 1.72, 0.66], [3.07, 6.29, 0.58], [3.09, 10.93, 0.67], [-2.71, 17.23, 1.52], [1.69, 4.04, 1.13], [1.69, 8.6, 1.0], [1.69, 13.06, 0.91], [1.68, 17.25, 0.91], [6.05, 4.16, 1.08], [6.05, 8.64, 1.27], [-2.7, 12.96, 1.59], [-3.66, 15.15, 1.78], [0.8, 1.95, 1.49], [0.83, 6.43, 1.31], [0.82, 10.89, 1.32], [0.85, 15.15, 1.52], [5.2, 1.92, 1.37], [5.19, 6.44, 1.35], [5.17, 10.84, 1.58], [5.82, 4.98, 19.46], [4.38, 2.5, 19.49], [4.38, 7.47, 19.52], [2.91, 4.95, 19.46], [1.43, 2.47, 19.47], [4.38, 12.47, 19.63], [2.92, 9.93, 19.54], [1.44, 7.44, 19.46], [-0.02, 4.94, 19.44], [7.29, 2.45, 19.5], [2.91, 14.97, 19.62], [1.44, 12.47, 19.55], [0.0, 9.93, 19.48], [-1.47, 7.42, 19.49], [5.83, 0.01, 19.53], [0.01, 15.02, 19.56], [-1.46, 12.44, 19.6], [-2.92, 9.96, 19.54], [2.91, -0.03, 19.53], [-2.93, 14.99, 19.62], [-0.02, -0.04, 19.54], [-1.47, 4.14, 20.83], [5.8, 1.73, 21.04], [5.82, 6.64, 21.05], [4.36, 4.23, 20.96], [2.89, 1.72, 20.86], [-2.91, 11.59, 21.15], [4.38, 9.16, 21.03], [2.89, 6.65, 20.88], [1.44, 4.12, 21.02], [0.02, 1.63, 21.0], [4.41, 14.14, 21.18], [2.89, 11.61, 20.99], [1.44, 9.05, 21.02], [0.01, 6.55, 20.97], [7.26, -0.85, 20.96], [1.41, 14.1, 21.06], [0.01, 11.54, 21.02], [-1.42, 9.07, 20.87], [4.37, -0.81, 21.0], [-1.44, 14.16, 20.99], [1.46, -0.86, 21.13], [2.93, 14.15, 2.88], [7.33, 0.99, 2.72], [-1.41, 5.44, 2.61], [-1.39, 9.88, 2.74], [-1.39, 14.2, 2.98], [3.01, 1.01, 2.81], [2.98, 5.4, 2.64], [2.94, 9.84, 2.7], [3.78, 16.43, 2.96], [-0.54, 3.28, 2.73], [-0.5, 7.72, 2.71], [-0.48, 12.09, 2.86], [-0.49, 16.38, 2.94], [3.88, 3.24, 2.72], [3.85, 7.7, 2.72], [3.82, 12.07, 2.91], [-3.57, 14.22, 3.81], [0.82, 1.07, 3.62], [0.84, 5.48, 3.46], [0.83, 9.88, 3.53], [0.84, 14.21, 3.7], [5.23, 1.05, 3.57], [5.23, 5.48, 3.47], [5.22, 9.87, 3.62], [-2.67, 16.36, 3.81], [1.73, 3.22, 3.59], [1.72, 7.64, 3.58], [1.7, 11.99, 3.77], [1.7, 16.34, 3.79], [6.1, 3.21, 3.57], [6.11, 7.64, 3.57], [-2.66, 12.0, 3.78], [8.26, -0.23, 5.02], [-0.49, 4.17, 4.82], [-0.49, 8.55, 4.88], [-0.48, 12.9, 5.08], [3.91, -0.23, 5.02], [3.92, 4.16, 4.83], [3.9, 8.54, 4.89], [3.88, 12.89, 5.07], [3.0, 15.04, 5.13], [7.39, 1.91, 4.94], [-1.35, 6.31, 4.88], [-1.34, 10.67, 5.05], [-1.36, 15.04, 5.14], [3.02, 1.91, 4.96], [3.03, 6.3, 4.86], [3.02, 10.66, 5.04], [1.62, -0.28, 5.87], [1.64, 4.12, 5.68], [1.65, 8.49, 5.74], [1.65, 12.83, 5.93], [1.65, 17.23, 5.88], [6.05, 4.1, 5.69], [6.05, 8.48, 5.77], [-2.73, 12.84, 5.94], [-3.62, 15.09, 6.0], [0.76, 1.98, 5.79], [0.77, 6.36, 5.74], [0.77, 10.7, 5.91], [0.78, 15.08, 5.99], [5.18, 1.96, 5.81], [5.17, 6.36, 5.74], [5.16, 10.71, 5.92], [2.95, 14.15, 7.26], [7.33, 1.06, 7.1], [-1.41, 5.42, 7.0], [-1.42, 9.76, 7.17], [-1.44, 14.15, 7.27], [2.94, 1.07, 7.09], [2.96, 5.42, 6.97], [2.95, 9.76, 7.15], [3.81, 16.44, 7.31], [-0.56, 3.29, 7.14], [-0.55, 7.63, 7.18], [-0.54, 12.0, 7.32], [-0.55, 16.42, 7.23], [3.85, 3.28, 7.03], [3.86, 7.65, 7.12], [3.84, 12.0, 7.34], [-3.59, 14.24, 8.13], [0.74, 1.16, 7.95], [0.78, 5.45, 7.86], [0.8, 9.79, 8.03], [0.83, 14.22, 8.13], [5.23, 1.13, 7.97], [5.26, 5.49, 7.83], [5.23, 9.82, 8.03], [-2.71, 16.43, 8.09], [1.67, 3.26, 7.88], [1.66, 7.58, 7.94], [1.7, 11.92, 8.16], [1.73, 16.37, 8.15], [6.12, 3.22, 7.98], [6.12, 7.56, 8.04], [-2.67, 11.95, 8.19], [8.15, -0.07, 9.44], [-0.54, 4.19, 9.34], [-0.51, 8.47, 9.41], [-0.51, 12.92, 9.47], [3.89, -0.16, 9.23], [3.95, 4.2, 9.05], [3.9, 8.51, 9.26], [3.84, 12.94, 9.51], [2.96, 15.1, 9.85], [7.35, 2.1, 9.94], [-1.38, 6.3, 9.88], [-1.36, 10.67, 9.73], [-1.39, 15.09, 9.5], [3.0, 2.01, 9.26], [3.01, 6.28, 9.24], [3.01, 10.59, 9.65], [1.55, -0.0, 10.02], [1.93, 4.2, 9.92], [1.75, 8.3, 10.1], [1.61, 12.79, 10.25], [5.95, -0.07, 10.19], [5.98, 4.25, 10.02], [5.98, 8.4, 10.16], [-2.75, 12.97, 10.24], [-3.55, 15.26, 10.29], [0.91, 2.17, 10.12], [0.9, 6.19, 10.07], [0.82, 10.5, 10.3], [0.71, 15.18, 10.3], [5.0, 2.15, 10.11], [5.02, 6.32, 10.08], [5.19, 10.64, 10.3], [7.32, 4.08, 12.24], [5.86, 1.6, 12.32], [5.87, 6.67, 12.3], [4.35, 4.17, 12.11], [2.91, 1.68, 12.24], [-2.93, 11.66, 12.44], [4.34, 9.15, 12.25], [2.9, 6.66, 12.14], [1.41, 4.17, 12.3], [-0.02, 1.54, 12.28], [4.37, 14.1, 12.33], [2.94, 11.65, 12.25], [1.47, 9.24, 12.4], [-0.03, 6.69, 12.27], [2.94, 16.58, 12.27], [1.5, 14.17, 12.42], [0.01, 11.75, 12.32], [-1.44, 9.25, 12.23], [0.01, 16.66, 12.36], [-1.44, 14.16, 12.24], [-2.94, 16.6, 12.46], [5.83, 4.96, 13.68], [4.37, 2.47, 13.69], [4.38, 7.48, 13.72], [2.91, 4.99, 13.67], [1.45, 2.44, 13.72], [4.39, 12.47, 13.85], [2.94, 10.0, 13.78], [1.45, 7.49, 13.73], [-0.03, 5.01, 13.73], [7.31, 2.46, 13.76], [2.94, 14.96, 13.84], [1.46, 12.48, 13.81], [-0.02, 10.03, 13.78], [-1.47, 7.53, 13.74], [5.84, -0.07, 13.79], [0.0, 15.0, 13.79], [-1.46, 12.51, 13.82], [5.84, 9.97, 13.77], [2.92, -0.04, 13.81], [-2.93, 14.95, 13.81], [-0.0, -0.08, 13.82], [7.29, 4.14, 15.15], [5.84, 1.63, 15.18], [5.83, 6.64, 15.16], [4.37, 4.14, 15.11], [2.92, 1.64, 15.17], [-2.92, 11.65, 15.26], [4.38, 9.14, 15.19], [2.92, 6.65, 15.13], [1.45, 4.14, 15.15], [-0.01, 1.62, 15.19], [4.38, 14.14, 15.26], [2.92, 11.65, 15.23], [1.46, 9.15, 15.21], [-0.01, 6.66, 15.16], [2.92, 16.64, 15.23], [1.46, 14.15, 15.26], [-0.0, 11.66, 15.23], [-1.47, 9.15, 15.18], [-0.0, 16.65, 15.23], [-1.46, 14.15, 15.24], [-2.93, 16.64, 15.26], [5.83, 4.97, 16.58], [4.37, 2.47, 16.6], [4.37, 7.47, 16.61], [2.91, 4.97, 16.58], [1.45, 2.47, 16.61], [4.38, 12.48, 16.71], [2.92, 9.98, 16.66], [1.45, 7.47, 16.61], [-0.01, 4.97, 16.59], [7.29, 2.46, 16.61], [2.92, 14.98, 16.7], [1.46, 12.48, 16.69], [-0.0, 9.98, 16.65], [-1.47, 7.47, 16.61], [5.84, -0.04, 16.66], [-0.01, 14.98, 16.69], [-1.47, 12.48, 16.7], [5.83, 9.97, 16.66], [2.91, -0.04, 16.66], [-2.93, 14.98, 16.71], [-0.01, -0.05, 16.67], [-1.48, 4.13, 18.02], [5.83, 1.64, 18.08], [5.83, 6.64, 18.06], [4.37, 4.14, 18.03], [2.91, 1.64, 18.05], [-2.93, 11.64, 18.16], [4.38, 9.14, 18.1], [2.91, 6.63, 18.03], [1.45, 4.13, 18.05], [-0.01, 1.63, 18.08], [4.38, 14.14, 18.19], [2.92, 11.64, 18.13], [1.46, 9.13, 18.09], [-0.01, 6.63, 18.05], [2.91, 16.65, 18.12], [1.46, 14.15, 18.15], [-0.0, 11.64, 18.12], [-1.47, 9.13, 18.07], [-0.01, 16.67, 18.12], [-1.46, 14.15, 18.15], [-2.93, 16.65, 18.15], [2.88, -0.09, 11.2]], "top_of_the_easiest_route_A": [[4.02, 17.26, 0.72], [-0.5, 4.12, 0.51], [-0.56, 8.76, 0.53], [-0.61, 13.18, 0.73], [-0.59, 17.11, 0.74], [3.88, 3.99, 0.5], [3.95, 8.68, 0.55], [4.06, 13.08, 0.76], [3.08, 15.16, 0.82], [7.47, 1.86, 0.63], [-1.34, 6.48, 0.58], [-1.47, 11.01, 0.71], [-1.64, 15.14, 0.92], [2.98, 1.72, 0.66], [3.07, 6.29, 0.58], [3.09, 10.93, 0.67], [-2.71, 17.23, 1.52], [1.69, 4.04, 1.13], [1.69, 8.6, 1.0], [1.69, 13.06, 0.91], [1.68, 17.25, 0.91], [6.05, 4.16, 1.08], [6.05, 8.64, 1.27], [-2.7, 12.96, 1.59], [-3.66, 15.15, 1.78], [0.8, 1.95, 1.49], [0.83, 6.43, 1.31], [0.82, 10.89, 1.32], [0.85, 15.15, 1.52], [5.2, 1.92, 1.37], [5.19, 6.44, 1.35], [5.17, 10.84, 1.58], [5.82, 4.98, 19.46], [4.38, 2.5, 19.49], [4.38, 7.47, 19.52], [2.91, 4.95, 19.46], [1.43, 2.47, 19.47], [4.38, 12.47, 19.63], [2.92, 9.93, 19.54], [1.44, 7.44, 19.46], [-0.02, 4.94, 19.44], [7.29, 2.45, 19.5], [2.91, 14.97, 19.62], [1.44, 12.47, 19.55], [0.0, 9.93, 19.48], [-1.47, 7.42, 19.49], [5.83, 0.01, 19.53], [0.01, 15.02, 19.56], [-1.46, 12.44, 19.6], [-2.92, 9.96, 19.54], [2.91, -0.03, 19.53], [-2.93, 14.99, 19.62], [-0.02, -0.04, 19.54], [-1.47, 4.14, 20.83], [5.8, 1.73, 21.04], [5.82, 6.64, 21.05], [4.36, 4.23, 20.96], [2.89, 1.72, 20.86], [-2.91, 11.59, 21.15], [4.38, 9.16, 21.03], [2.89, 6.65, 20.88], [1.44, 4.12, 21.02], [0.02, 1.63, 21.0], [4.41, 14.14, 21.18], [2.89, 11.61, 20.99], [1.44, 9.05, 21.02], [0.01, 6.55, 20.97], [7.26, -0.85, 20.96], [1.41, 14.1, 21.06], [0.01, 11.54, 21.02], [-1.42, 9.07, 20.87], [4.37, -0.81, 21.0], [-1.44, 14.16, 20.99], [1.46, -0.86, 21.13], [2.94, 14.16, 2.88], [7.34, 0.99, 2.72], [-1.4, 5.44, 2.61], [-1.38, 9.9, 2.74], [-1.38, 14.21, 2.98], [3.02, 1.01, 2.81], [2.99, 5.4, 2.64], [2.95, 9.85, 2.7], [3.8, 16.44, 2.96], [-0.53, 3.28, 2.72], [-0.49, 7.73, 2.7], [-0.46, 12.11, 2.86], [-0.48, 16.39, 2.94], [3.88, 3.24, 2.72], [3.86, 7.71, 2.71], [3.83, 12.08, 2.91], [-3.55, 14.23, 3.82], [0.83, 1.07, 3.63], [0.85, 5.49, 3.45], [0.84, 9.9, 3.52], [0.85, 14.22, 3.71], [5.24, 1.05, 3.57], [5.24, 5.48, 3.46], [5.23, 9.89, 3.62], [-2.65, 16.37, 3.82], [1.74, 3.22, 3.58], [1.73, 7.66, 3.56], [1.71, 12.01, 3.78], [1.71, 16.35, 3.8], [6.12, 3.21, 3.56], [6.12, 7.66, 3.56], [-2.65, 12.01, 3.78], [8.29, -0.23, 5.03], [-0.47, 4.17, 4.82], [-0.47, 8.57, 4.86], [-0.47, 12.92, 5.08], [3.93, -0.23, 5.03], [3.93, 4.16, 4.81], [3.91, 8.56, 4.87], [3.9, 12.91, 5.08], [3.02, 15.05, 5.14], [7.42, 1.91, 4.95], [-1.33, 6.32, 4.86], [-1.32, 10.7, 5.04], [-1.34, 15.06, 5.16], [3.04, 1.9, 4.96], [3.04, 6.32, 4.84], [3.03, 10.68, 5.03], [1.65, -0.27, 5.9], [1.66, 4.12, 5.66], [1.67, 8.51, 5.72], [1.67, 12.86, 5.94], [1.67, 17.23, 5.89], [6.08, 4.11, 5.66], [6.07, 8.52, 5.74], [-2.71, 12.87, 5.95], [-3.6, 15.11, 6.02], [0.79, 1.96, 5.81], [0.79, 6.37, 5.72], [0.79, 10.73, 5.9], [0.8, 15.1, 6.0], [5.2, 1.94, 5.78], [5.2, 6.38, 5.68], [5.17, 10.74, 5.91], [2.98, 14.18, 7.28], [7.38, 1.05, 7.11], [-1.37, 5.44, 6.99], [-1.39, 9.79, 7.15], [-1.41, 14.19, 7.29], [2.98, 1.06, 7.12], [2.98, 5.45, 6.93], [2.97, 9.79, 7.14], [3.86, 16.45, 7.37], [-0.51, 3.29, 7.11], [-0.51, 7.66, 7.14], [-0.52, 12.03, 7.33], [-0.52, 16.44, 7.29], [3.86, 3.28, 6.98], [3.88, 7.68, 7.08], [3.86, 12.03, 7.34], [-3.56, 14.26, 8.15], [0.8, 1.16, 8.02], [0.83, 5.46, 7.84], [0.84, 9.82, 8.02], [0.85, 14.25, 8.14], [5.26, 1.13, 7.97], [5.27, 5.51, 7.73], [5.26, 9.85, 8.02], [-2.67, 16.44, 8.14], [1.72, 3.27, 7.87], [1.7, 7.61, 7.92], [1.72, 11.95, 8.16], [1.75, 16.4, 8.18], [6.15, 3.2, 7.85], [6.15, 7.62, 7.97], [-2.65, 11.98, 8.19], [8.27, -0.08, 9.56], [-0.48, 4.18, 9.28], [-0.47, 8.51, 9.38], [-0.48, 12.96, 9.49], [3.93, -0.1, 9.33], [3.99, 4.21, 8.98], [3.93, 8.53, 9.24], [3.87, 12.95, 9.52], [3.01, 15.12, 9.84], [7.41, 2.08, 9.92], [-1.3, 6.33, 9.64], [-1.34, 10.71, 9.75], [-1.36, 15.19, 9.61], [3.06, 2.03, 9.3], [3.04, 6.3, 9.18], [3.03, 10.6, 9.64], [1.77, 0.03, 10.15], [1.99, 4.23, 9.93], [1.78, 8.32, 10.09], [1.64, 12.81, 10.25], [6.0, -0.05, 10.21], [6.09, 4.22, 9.77], [6.04, 8.44, 10.14], [-2.72, 12.98, 10.25], [-3.52, 15.27, 10.33], [0.94, 2.22, 10.14], [0.94, 6.2, 10.03], [0.85, 10.52, 10.3], [0.76, 15.2, 10.31], [5.09, 2.22, 10.13], [5.14, 6.38, 9.88], [5.2, 10.65, 10.28], [7.24, 4.08, 12.22], [5.84, 1.57, 12.34], [5.92, 6.83, 12.34], [4.18, 3.92, 12.23], [2.82, 1.51, 12.18], [-2.94, 11.68, 12.44], [4.34, 9.17, 12.24], [2.83, 6.73, 12.13], [1.35, 4.12, 12.28], [-0.06, 1.55, 12.29], [4.35, 14.08, 12.33], [2.93, 11.65, 12.26], [1.48, 9.25, 12.4], [-0.03, 6.7, 12.25], [2.92, 16.57, 12.28], [1.48, 14.18, 12.42], [0.01, 11.76, 12.32], [-1.41, 9.29, 12.23], [-0.02, 16.66, 12.29], [-1.46, 14.17, 12.25], [-2.99, 16.59, 12.44], [5.85, 4.95, 13.75], [4.34, 2.42, 13.72], [4.39, 7.49, 13.73], [2.89, 4.95, 13.67], [1.41, 2.41, 13.71], [4.38, 12.47, 13.86], [2.93, 10.0, 13.79], [1.46, 7.48, 13.72], [-0.06, 5.0, 13.71], [7.28, 2.45, 13.75], [2.93, 14.96, 13.84], [1.45, 12.48, 13.82], [-0.01, 10.03, 13.78], [-1.45, 7.54, 13.77], [5.82, -0.09, 13.78], [-0.02, 14.99, 13.79], [-1.46, 12.51, 13.82], [5.84, 9.98, 13.77], [2.89, -0.07, 13.78], [-2.94, 14.94, 13.81], [-0.03, -0.09, 13.83], [7.28, 4.13, 15.15], [5.82, 1.61, 15.19], [5.83, 6.64, 15.17], [4.36, 4.13, 15.13], [2.89, 1.61, 15.16], [-2.92, 11.65, 15.26], [4.38, 9.15, 15.2], [2.91, 6.64, 15.13], [1.43, 4.13, 15.14], [-0.03, 1.61, 15.19], [4.37, 14.14, 15.27], [2.92, 11.65, 15.24], [1.46, 9.15, 15.21], [-0.01, 6.65, 15.16], [2.9, 16.64, 15.23], [1.45, 14.14, 15.26], [-0.01, 11.66, 15.23], [-1.46, 9.16, 15.19], [-0.02, 16.64, 15.22], [-1.47, 14.15, 15.24], [-2.94, 16.63, 15.25], [5.82, 4.97, 16.59], [4.36, 2.46, 16.61], [4.37, 7.47, 16.61], [2.9, 4.96, 16.58], [1.44, 2.46, 16.61], [4.38, 12.48, 16.72], [2.92, 9.97, 16.66], [1.45, 7.46, 16.6], [-0.02, 4.96, 16.59], [7.28, 2.45, 16.62], [2.92, 14.97, 16.71], [1.46, 12.48, 16.69], [-0.0, 9.98, 16.65], [-1.47, 7.47, 16.62], [5.82, -0.05, 16.66], [-0.01, 14.98, 16.69], [-1.47, 12.48, 16.7], [5.83, 9.97, 16.66], [2.9, -0.05, 16.66], [-2.93, 14.97, 16.71], [-0.02, -0.05, 16.67], [-1.48, 4.13, 18.02], [5.82, 1.63, 18.08], [5.83, 6.63, 18.07], [4.36, 4.14, 18.04], [2.9, 1.63, 18.05], [-2.93, 11.64, 18.16], [4.38, 9.14, 18.1], [2.91, 6.63, 18.03], [1.44, 4.13, 18.04], [-0.02, 1.62, 18.08], [4.37, 14.14, 18.19], [2.92, 11.64, 18.13], [1.46, 9.13, 18.09], [-0.01, 6.62, 18.05], [2.91, 16.65, 18.12], [1.45, 14.15, 18.15], [-0.01, 11.64, 18.12], [-1.47, 9.13, 18.07], [-0.01, 16.66, 18.11], [-1.47, 14.14, 18.15], [-2.94, 16.65, 18.15], [5.18, 5.33, 11.36]]}, "notes_on_the_results": {"doubts": ["For O as an interstitial, at the interface: in r²SCAN, the cell without the defect is magnetic, which may be an artefact.", "For O as an interstitial, at the interface: the final single point at its lowest form is magnetic, which lowers it by 0.29 eV in r²SCAN, and it wasn't relaxed in that state.", "For O as an interstitial, at the interface: the final single point at its highest point along [100] is magnetic, which lowers it by 0.28 eV in r²SCAN, and it wasn't relaxed in that state.", "For O as an interstitial, at the interface: the final single point at its highest point along [010] is magnetic, which lowers it by 0.31 eV in r²SCAN, and it wasn't relaxed in that state.", "For O as an interstitial, in the perfect crystal: the final single point at its lowest form is magnetic, which lowers it by 0.09 eV in r²SCAN, and it wasn't relaxed in that state.", "r²SCAN gives CoSi moments here that are probably that functional's error, and which have moved its values at such interfaces by up to about 30%. So the other methods are the better guide."]}, "run_times": ["search for forms and paths on the learned potential PET-MAD, 2 runs (308 atoms): 1,128 to 11,823 s each on 16 vCPUs (AMD EPYC, Intel Xeon).", "r²SCAN relaxations of forms, paths and saddles in the DFT code, 59 runs (308 atoms): 352 to 6,061 s each on 16 vCPUs (AMD EPYC, AMD EPYC 9755, Intel Xeon, Intel Xeon 6975P-C, Intel Xeon Platinum 8488C).", "search for forms and paths on the learned potential PET-MAD, 19 runs (129 to 308 atoms): 4 to 8,017 s each on 8 vCPUs (AMD EPYC, AMD EPYC 9755, Intel Xeon).", "r²SCAN relaxations of forms, paths and saddles in the DFT code, in which at least one calculation stopped for want of memory, 32 runs: 969 to 9,064 s each on 16 vCPUs (AMD EPYC, AMD EPYC 9755, Intel Xeon 6975P-C, Intel Xeon Platinum 8124M, Intel Xeon Platinum 8259CL, Intel Xeon Platinum 8488C).", "r²SCAN relaxations of forms, paths and saddles in the DFT code, 32 runs (308 atoms): 693 to 7,214 s each on 32 vCPUs (AMD EPYC, AMD EPYC 9755, Intel Xeon 6975P-C).", "r²SCAN single point, with a search for lower electronic states, in the DFT code, 25 runs (129 to 308 atoms): 60 to 1,249 s each on one H100.", "PBEsol stresses of the perfect crystal, for its lattice, in the DFT code (8 atoms): 11 s on 16 vCPUs (AMD EPYC).", "PBEsol single point, with a search for lower electronic states, in the DFT code, 9 runs (129 to 308 atoms): 25 to 61 s each on one H100.", "RPBE stresses of the perfect crystal, for its lattice, in the DFT code (8 atoms): 11 s on 16 vCPUs (AMD EPYC).", "RPBE single point, with a search for lower electronic states, in the DFT code, 9 runs (129 to 308 atoms): 28 to 87 s each on one H100.", "r²SCAN relaxations of forms, paths and saddles in the DFT code, 13 runs (129 atoms): 239 to 1,298 s each on 8 vCPUs (AMD EPYC, Intel Xeon).", "r²SCAN single point, with a search for lower electronic states, in the DFT code (128 atoms): 40 s on one H200.", "PBEsol single point, with a search for lower electronic states, in the DFT code (128 atoms): 23 s on one H200.", "RPBE single point, with a search for lower electronic states, in the DFT code (128 atoms): 27 s on one H200."]}